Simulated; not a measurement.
{"formula": "CaRuF5", "space_group": "C2/c", "property": "altermagnetism and spin splitting", "method": {"name": "r²SCAN", "program": "dft", "known_error": "Its classing of a given order agreed with a second analysis for all 137 antiferromagnets in our tests, so it is as sure as the calculated order and structure."}, "notes": ["The remaining notes are on the crystal's structure and ground state.", "r²SCAN can choose the wrong magnetic order, or give one to a crystal that really has none."], "caution": "Some of these results are doubtful; see the notes after them.", "values": {"is_altermagnet": false, "largest_spin_moment_within_a_sphere_μB": 0.63, "best_other_order_less_best_altermagnet_meV_per_magnetic_atom": -0.2}, "structure": {"cell": {"a": 9.15, "b": 6.576, "c": 7.714, "beta": 114.95}, "sites": [["Ca", "4e", 0, 0.4579, 0.25], ["Ru", "4a", 0, 0, 0], ["F", "4e", 0, 0.1017, 0.25], ["F", "8f", 0.0106, 0.2995, 0.9697], ["F", "8f", 0.2351, 0.0201, 0.6216]], "relaxed_in": "r²SCAN", "starting_structure": "a calculated one from the Open Quantum Materials Database"}, "ground_state": {"method": "r²SCAN", "program": "dft", "energy_above_hull_meV_per_atom": 35, "magnetic_order": "antiferromagnetic"}, "notes_on_the_results": {"notes": ["In the calculated order, spins are opposed in all of the Ru–Ru pairs at 3.86 Å. The real crystal's pattern can be another.", "It isn't an altermagnet, since a translation takes one spin's atoms to the other's, which makes the two spins' bands the same at every k-point. Of the orders that were searched, the best altermagnet lies within 1 meV per Ru of it, which is too close to rank. That compares the best order of each sort on the structure and k-points of the search's rougher runs, and so leaves out what each gains by relaxing. The two oppose about the same shares of the near pairs of spins, so a list of orders by those shares may show them as one.", "The remaining notes are on the crystal's structure and ground state.", "The crystal's relaxation moved far from the starting structure.", "Without a U, the gap in r²SCAN of a compound with moments on an open d shell can be several times too narrow.", "The ground state leaves out spin–orbit coupling, which is strong on Ru, and can change or remove the moments, and with them the order and any gap."]}}